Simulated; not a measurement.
{"formula": "HfTe5", "space_group": "Cmcm", "property": "Seebeck coefficient against doping and temperature", "of": {"carriers": "holes"}, "method": {"name": "Boltzmann equation at a constant relaxation time, on HSE06's bands with spin–orbit coupling, as our own script fitted them to its levels and r²SCAN's", "program": "The DFT code and BoltzTraP2 26.3.1", "known_error": "In our tests on five undoped semimetals at 300 K, it had the wrong sign in two, and missed the measured coefficients by 8 to 79 μV/K, while it gave another, Fe₂VAl, a false gap of about 1 eV. In later tests with the DFT code on ScAs and WSi₂, whose bands overlap by over 1 eV, it had the right signs, and missed their small coefficients by up to 7 μV/K. In our tests on 16 doped crystals with gaps under 1 eV in r²SCAN, it missed 66 measured coefficients by 20 μV/K in the median, and nine in ten by under 70. Our checks add no k-points between the lines that a note describes, so a value can occasionally be off by several times what they show, above all where many bands cross near an edge, as in a supercell."}, "notes": ["Each mass is that of one parabolic band with as many holes and the same conductivity or Seebeck coefficient. Those are of the holes alone, and count the undoped crystal's own among them.", "While one sign of carrier conducts, the coefficient depends on how the relaxation time changes with energy, and not on its length. The second set of values has scattering in proportion to the density of states, which in doped crystals missed measurements by more, nearly always falling short, and sometimes had the wrong sign.", "Doping only moves the Fermi level in the static crystal's bands, which is crude at 10²¹ per cm³. Phonon drag and polarons are left out, and whether the crystal can be so doped or so heated isn't calculated."], "caution": "Some of these results are doubtful; see the notes after them.", "structure": {"cell": {"a": 3.997, "b": 14.731, "c": 13.71}, "sites": [["Hf", "4c", 0, 0.184, 0.25], ["Te", "4c", 0, 0.8335, 0.25], ["Te", "8f", 0, 0.2891, 0.0657], ["Te", "8f", 0, 0.4294, 0.6495]], "relaxed_in": "r²SCAN+rVV10", "starting_structure": "a measured one from the Crystallography Open Database"}, "values": {"net_doping_per_cm3": [1e+18, 1e+19, 1e+20, 1e+21], "seebeck_coefficient_microvolt_per_K": {"300 K": [-7, 152, 70, null], "600 K": [-78, 2, 124, null], "900 K": [-60, -35, 110, null]}, "seebeck_coefficient_with_scattering_by_density_of_states_microvolt_per_K": {"300 K": [85, 57, 40, null], "600 K": [54, 69, 69, null], "900 K": [65, 70, 80, null]}, "seebeck_coefficient_by_axis_microvolt_per_K": {"a": {"300 K": [10, 143, 72, null], "600 K": [-42, 31, 127, null], "900 K": [-16, 7, 122, null]}, "b": {"300 K": [null, null, null, null], "600 K": [null, null, null, null], "900 K": [null, null, null, null]}, "c": {"300 K": [-51, 178, 67, null], "600 K": [-136, -46, 118, null], "900 K": [-122, -97, 88, null]}}, "conductivity_over_relaxation_time_1e18_per_ohm_m_s": {"300 K": [0.89, 2.3, 18, null], "600 K": [5.5, 5.5, 18, null], "900 K": [14, 14, 21, null]}, "conductivity_over_relaxation_time_by_axis_1e18_per_ohm_m_s": {"a": {"300 K": [1.9, 4.8, 35, null], "600 K": [10, 10, 36, null], "900 K": [25, 25, 40, null]}, "b": {"300 K": [null, null, null, null], "600 K": [null, null, null, null], "900 K": [null, null, null, null]}, "c": {"300 K": [0.77, 2.0, 19, null], "600 K": [6.2, 6.0, 19, null], "900 K": [17, 17, 22, null]}}, "undoped_seebeck_coefficient_microvolt_per_K": {"300 K": -88, "600 K": -88, "900 K": -63}, "undoped_seebeck_coefficient_with_scattering_by_density_of_states_microvolt_per_K": {"300 K": 69, "600 K": 52, "900 K": 64}, "undoped_seebeck_coefficient_by_axis_microvolt_per_K": {"a": {"300 K": -65, "600 K": -51, "900 K": -18}, "b": {"300 K": null, "600 K": null, "900 K": null}, "c": {"300 K": -141, "600 K": -145, "900 K": -125}}, "undoped_conductivity_over_relaxation_time_1e18_per_ohm_m_s": {"300 K": 0.88, "600 K": 5.5, "900 K": 14}, "undoped_conductivity_over_relaxation_time_by_axis_1e18_per_ohm_m_s": {"a": {"300 K": 1.8, "600 K": 10, "900 K": 25}, "b": {"300 K": null, "600 K": null, "900 K": null}, "c": {"300 K": 0.8, "600 K": 6.3, "900 K": 17}}, "undoped_carriers_of_each_sign_per_cm3": {"300 K": 1.6e+18, "600 K": 1.3e+19, "900 K": 4e+19}, "fermi_level_below_the_valence_band_top_eV": {"300 K": [0.0, 0.06, 0.2, null], "600 K": [0.02, 0.04, 0.18, null], "900 K": [0.05, 0.06, 0.16, null]}, "conductivity_mass_in_electron_masses": {"300 K": [0.11, 0.13, 0.16, null], "600 K": [0.14, 0.15, 0.16, null], "900 K": [0.16, 0.16, 0.16, null]}, "seebeck_mass_in_electron_masses": {"300 K": [0.26, 0.34, 0.52, null], "600 K": [0.44, 0.45, 0.54, null], "900 K": [0.51, 0.51, 0.54, null]}, "highest_power_factor_over_relaxation_time_1e10_W_per_m_K2_s": {"300 K": 10, "600 K": 31, "900 K": 45}, "doping_at_that_power_factor_per_cm3": {"300 K": 2e+20, "600 K": 2e+20, "900 K": 3e+20}, "seebeck_coefficient_at_that_power_factor_microvolt_per_K": {"300 K": 50, "600 K": 98, "900 K": 104}, "with_a_coefficient_of_at_least_100_microvolt_per_K": {"highest_power_factor_over_relaxation_time_1e10_W_per_m_K2_s": {"300 K": 8.7, "600 K": 31}, "doping_at_that_power_factor_per_cm3": {"300 K": 5e+19, "600 K": 2e+20}, "seebeck_coefficient_at_that_power_factor_microvolt_per_K": {"300 K": 101, "600 K": 100}}, "gap_of_these_bands_eV": 0.06}, "ground_state": {"method": "r²SCAN+rVV10", "program": "dft", "energy_above_hull_meV_per_atom": 0, "magnetic_order": "none"}, "notes_on_the_results": {"notes": ["The bands are r²SCAN's, corrected by a fit to HSE06's own levels at 48 k-points. Near the edges the fit misses a point that is left out of it by about 12 meV, on average.", "The bands have a gap of 0.06 eV, against next to no gap or overlap in r²SCAN with spin–orbit coupling. A narrow gap or an overlap can change much with the method, and these results with it.", "The sums count the calculated bands' states within 1.2 eV of the band edges, with BoltzTraP2's limit on the Fermi function's argument (fd._FD_XMAX) set to 60. For the second set, our script finds the mean squared velocity at each energy in bins of 0.005 meV, on up to eight randomly shifted k-meshes.", "BoltzTraP2 interpolated the bands from 2,605 k-points that symmetry leaves distinct, and misses further points near the edges by about 5 meV. The crystal's lattice planes lie up to 13.7 Å apart, so each k-point near a band edge was put on a line of 16 across the zone, at right angles to those planes. As a check, the sums were repeated with lines of half as many, and with a Fourier series that is smoother from one line to the next, and on a coarser mesh of the interpolated bands, each time with other random shifts. That changes the given tables of Seebeck coefficients and conductivities by 5% or less, with a coefficient's size taken as at least 86 μV/K and at most 500. Any that it changes by over 5%, or doesn't give, is null, as is an axis's coefficient wherever its conductivity is. So is any mass or power factor that rests on one, or itself changes by over 10%, or whose best doping isn't settled. The values along an axis are null wherever it conducts under 2% as well as the best, since the fit's errors of a few meV can exceed the bands' own dispersion along it.", "If the real crystal has a gap, even HSE06 may leave it too narrow or closed, since the structure was relaxed without one, which can move the bonds that set it.", "The undoped crystal's own electrons and holes change the coefficient by 10 μV/K or more up to 10¹⁹ per cm³ at 300 K, up to 10¹⁹ at 600 K and up to 10²⁰ at 900 K, and the second set's often at heavier doping and lower temperature too. Those values, of which some even have their sign reversed, hang on the gap, and on giving electrons and holes the same relaxation time.", "The undoped values hang on the gap, and the coefficient above all on the assumption that electrons and holes have the same relaxation time. At 300, 600 and 900 K the two sets disagree even in its sign, so the bands alone don't settle it.", "A Seebeck coefficient is also null where the Fermi level would lie over 0.5 eV beyond the gap, which wasn't calculated.", "The values without an axis are for grains of all orientations side by side. It can conduct under 5% as well along b as it does at best, so the coefficient there is of little use, and a few carriers of the other sign can set it.", "The highest power factor is sought among the dopings of 10¹⁷ to 10²¹ per cm³ that give the coefficient the carriers' own sign, and leave the Fermi level within 0.5 eV of the gap. At 300 and 600 K its coefficient is under 100 μV/K in size, so the carriers' own conduction of heat would leave a poor thermoelectric.", "The remaining notes are on the crystal's structure and ground state.", "The ground state's bands, in r²SCAN+rVV10, touch or overlap only slightly, and that functional can close a real gap."]}, "run_times": {"this_property": ["r²SCAN single point (12 atoms, 24 k-points): 14 s on 4 vCPUs (Intel Xeon).", "r²SCAN single point (12 atoms, 240 k-points): 9 s on 16 vCPUs (AMD EPYC).", "r²SCAN single point with band energies, 4 runs (12 atoms, 180 k-points): from 8 s (bands at 11 k-points) to 38 s (bands at 375 k-points) on 16 vCPUs (AMD EPYC), summing to 71 s.", "r²SCAN+SOC single point with band energies, 44 runs (12 atoms, 225 k-points): from 38 s (bands at 6 k-points) to 10 min (bands at 70 k-points) on 16 vCPUs, summing to 2.3 h.", "Gaussian-process model of a hybrid's correction to the bands, 4 runs: 1 to 2 s each on 4 vCPUs (AMD EPYC), summing to 7 s.", "HSE06+SOC single point with band energies, 7 runs (12 atoms, 12 k-points, bands at 6 k-points, light settings): 97 s to 2.3 min each on 32 vCPUs (AMD EPYC), summing to 14 min.", "BoltzTraP2, band interpolation and Boltzmann transport, 4 runs (12 atoms, 10 bands): from 45 s (1,821 irreducible k-points) to 86 s (2,605 irreducible k-points) on 4 vCPUs, summing to 4.2 min.", "Together these used 44 vCPU-hours."]}}